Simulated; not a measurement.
{"formula": "YMn9Si4", "space_group": "I4/mcm", "property": "Bader charges", "method": {"name": "r²SCAN, with Bader's analysis of the density", "program": "our DFT code", "known_error": "In our tests on over 100 crystals, our DFT code's and VASP's mean charges of an element differed by 0.01 e in the median, and by about 0.3 e at most, in perchlorates, where our DFT code's match a calculation with all the electrons."}, "notes": ["Sites are numbered by element in the order of the structure's list, and are given only where an element's atoms differ by 0.05 e or more.", "A Bader charge is not an oxidation state: in a salt it's usually smaller, and in an alloy it also counts how the atoms share the space.", "Our own script averages the atoms' charges, and gives any maximum of the density on a bond between two like atoms of a non-metal or metalloid to those atoms.", "Electrons between the atoms, as in an electride, count as an atom's unless the density has a maximum there.", "The remaining notes are on the crystal's structure and ground state.", "r²SCAN can give a metal moments that are too large, or that the real one lacks, and can choose the wrong order.", "r²SCAN's large moments on Mn made several metals' volumes over 5% too large in our tests."], "values": {"mean_charges_e": {"Y": 1.77, "Mn": 0.13, "Si": -0.73}, "charges_of_unlike_sites_e": {"Mn1": -0.19, "Mn2": 0.15, "Mn3": 0.19}, "mean_basin_volumes_Å3": {"Y": 16.0, "Mn": 12.6, "Si": 16.6}}, "structure": {"cell": {"a": 8.079, "c": 12.004}, "sites": [["Y", "4a", 0, 0, 0.25], ["Mn", "4d", 0, 0.5, 0], ["Mn", "16k", 0.0685, 0.1978, 0], ["Mn", "16l", 0.1289, 0.6289, 0.3187], ["Si", "16l", 0.1649, 0.6649, 0.1204]], "relaxed_in": "r²SCAN", "starting_structure": "a calculated one from the Alexandria database"}, "ground_state": {"method": "r²SCAN", "program": "our DFT code", "energy_above_hull_meV_per_atom": 61, "magnetic_order": "antiferromagnetic"}, "run_times": {"this_property": ["Our DFT code, r²SCAN single point with Bader charges (56 atoms, 108 k-points, spin-polarised): 5.7 min on 16 vCPUs (Intel Xeon)."]}}